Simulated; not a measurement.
{"property": "capture of carriers at a defect's level", "host": "wurtzite BeO", "formula": "BeO", "space_group": "P6_3mc", "defect": "a vacancy of O", "symbol": "v_O", "level": "(+1/0)", "series": ["Capture at the levels of v_O in wurtzite BeO", "Capture at the (+1/0) level of v_O in wurtzite BeO, alone and with a neighbouring defect", "Capture at the (+1/0) level of defects on a site of O in wurtzite BeO", "Capture at the (+1/0) level of a vacancy on an anion's site, in several hosts"], "method": "Every value is calculated by DFT, and not measured, in our plane-wave PAW DFT code. Each is under its method's name: the screened hybrid HSE06; DD-r²SCAN, which is r²SCAN with a share of 1/ε∞ = 0.338 of unscreened exact exchange; the middle-range hybrid HISS; or plain r²SCAN, whose gap is too narrow. The cell has 224 sites, on r²SCAN's lattice, with one mean-value k-point and smooth cutoffs centred on 510 eV (HSE06 and HISS) and 540 eV (DD-r²SCAN and r²SCAN). Each charge's start came from a search of many sites, shapes and spins in r²SCAN and HSE06, on an earlier build. HSE06 relaxed those starts. To find two states that a downhill path joins, one charge's structure is then given the other charge and relaxed. Each method relaxed both states at those spins, and followed each along the line through the minima, with closed shells kept unpolarised. Lower electronic states were searched for at both minima's structures, and not at the other points. The points take a looser SCF tolerance than the default, which moved a test's energy by under 0.2 meV. Where the carrier leaves its orbital on the defect, the difference of the two curves is extended as a straight line. Levels have Kumagai and Oba's correction (Phys. Rev. B 89, 195205), and count from that method's own band edges. The ions beyond the cell are added, as a second vibration that a point charge displaces, to the relaxation energies, Huang–Rhys factors, light, barriers and cross-sections. Cross-sections follow Alkauskas, Yan and Van de Walle (Phys. Rev. B 90, 075202), on each method's anharmonic curves. All take HSE06's electron–phonon coupling with the bands within 26 meV of the edge, uncorrected for the cell's charge, and a point charge's Sommerfeld factor at HSE06's harmonic mean mass. That analysis is by our own code. There is no spin–orbit coupling, dispersion term, vibrational entropy or narrowing of the gap by vibrations.", "lab_check": {"result": "This kind missed most of the marks that were set before it was compared with measurements. Only its levels passed. The figures are HSE06's, mostly for Si, Ge and GaN, and no gate oxide or silicon nitride was checked.", "levels": "Passed in HSE06 and DD-r²SCAN, and missed in the other two. 55 of 57 were found, and missed by 0.13 eV on average (10% of the gap), and by up to 0.67. DD-r²SCAN's missed by 0.13, HISS's by 0.18 and r²SCAN's by 0.28. Differences within a host missed by 0.14 eV, which is 90% of their mean size, though those over 0.2 eV had the right sign in 93% of pairs. The only three in oxides (Ga₂O₃ and ZnO) were all about 0.4 eV too shallow (34 to 71% of their depth). HSE06's gaps of GaN and AlN are 8% too narrow, and the other hybrids' 5 to 16% too wide. Oxides' gaps may be further off.", "relaxation_energies": "Missed. 20 were too large by 0.17 eV on average (53% of the measured mean), as an offset and not a factor, and the other hybrids' were larger still. In GaN about 0.07 eV of that comes from how the measured ones are defined. Changes within a host were good to 28%, and those over 0.1 eV had the right sign in 96% of pairs. Ten phonon energies were 37% too low, largely as they leave out the ions beyond the cell.", "light": "Missed. All 16 energies were too low, by 0.45 eV on average (17%; DD-r²SCAN's missed by 12% and HISS's by 11%) and by up to 1.3 in ZnO, though changes over 0.2 eV within a host all had the right sign. Ten widths in GaN were within 11% on average, but their order was unreliable.", "cross_sections": "Missed badly. 30 of 44 got a value. The 16 that release under three times their relaxation energy were off by a median factor of 10, and by up to 10⁵. The other 14 were off by a median factor of about 6,000, and by up to 10¹⁰ or more, nearly all too low, as were all 7 at attractive centres.", "barriers": "Missed. The cross-sections' own had a value for only 11, which missed by 0.02 eV on average, or as much as their size. Of the 16 classical barriers on the curves, 8 were under 0.1 eV, and the rest were 0.12 to 2.3 eV. So a high barrier or a small cross-section here doesn't show that the real capture is slow."}, "known_error": "A random sample, of 69 levels of 25 defects, was repeated in HSE06 in a cell about twice as large, at one k-point. In gaps over 2 eV the levels moved by 0.3% of the gap on average, the relaxation energies by 1.5% of their mean and the barriers by 5% of theirs. In narrower gaps those were 1.3%, 7% and 27%, the last mostly in a few cases. Cross-sections typically moved under twofold, but at worst by over 10⁵ (in Ge). By the later, fuller set of those repeats, about one in nine distances between the minima, and one in seven Huang–Rhys factors, moved by 10% or more. Searching 26 crossings in all coordinates changed their barriers by about 20% of their mean, and lowered 5 by over 0.1 eV. In a small cell, VASP's HSE06 repeated 172 sums of the two relaxation energies to 0.3% of their mean in the wider gaps, and to 0.5% in the narrower. In one more it ended in another electronic state, and was 55% higher. A barrier that rests on an extended curve is rough. Searching 61 defects again, with three times the random moves, found a lower state at 7 of their 183 stable charges (4%).", "definitions": "Q is the mass-weighted distance along the straight line from the higher charge's minimum (x = 0) to the lower's (x = 1). A charge's relaxation energy is its energy at the other's structure above its own minimum. Its phonon energy is from the cell's curvature along Q about that minimum, and its Huang–Rhys factor counts the phonons in its relaxation. A barrier on the curves is the least classical energy at which the two states meet, with the carrier at its band's edge. Tunnelling or a crossing off the line can make a real activation energy far lower, and a repulsive centre's field adds to it. Marcus's is (released − λ)²/4λ, for the mean relaxation energy λ, where the two are within twofold. A capture is inverted if it releases more than the final charge's relaxation energy. Light's energies are vertical ones, between the level and that band's edge. They're given where they lie in the gap and both charges keep the carrier on the defect, and don't show that it glows. A width is at half height, for a Gaussian. It takes one vibration along the line for all those in the cell, and so is narrower than they would give wherever soft and stiff ones both take part. A cross-section is for direct capture by many phonons alone, into one final structure, and is the coefficient over √(3kT/m), with the density-of-states mass. It leaves out capture through excited or hydrogen-like states, other vibrations, Auger capture and light, so a real one can be far larger. The carrier is taken to be in its band, though many oxides trap holes by themselves. A host's atom between the sites, with an empty site beside it, has sometimes just swung aside by about 1 Å, with its bonds whole. A small v is a vacancy.", "band_gap_eV": {"HSE06": 9.56, "DD-r²SCAN": 11.71, "HISS": 10.84, "r²SCAN": 8.56}, "level_above_valence_band_eV": {"HSE06": 4.09, "DD-r²SCAN": 5.45, "HISS": 4.85, "r²SCAN": 3.34}, "distance_between_the_minima_u½Å": {"HSE06": 1.47, "DD-r²SCAN": 1.44, "HISS": 1.46, "r²SCAN": 1.43}, "longest_move_of_an_atom_Å": {"HSE06": 0.28, "DD-r²SCAN": 0.27, "HISS": 0.28, "r²SCAN": 0.27}, "part_of_each_relaxation_energy_from_ions_beyond_the_cell_eV": 0.35, "states": [{"charge": 1, "net_spin_μB": 1, "structure_in_HSE06": "A 4-fold site of O is empty.", "relaxation_energy_eV": {"HSE06": 1.89, "DD-r²SCAN": 1.93, "HISS": 1.96, "r²SCAN": 1.83}, "phonon_energy_meV": {"HSE06": 74, "DD-r²SCAN": 76, "HISS": 76, "r²SCAN": 74}, "Huang_Rhys_factor": {"HSE06": 23.0, "DD-r²SCAN": 23.0, "HISS": 24.0, "r²SCAN": 22.0}}, {"charge": 0, "net_spin_μB": 0, "structure_in_HSE06": "A 4-fold site of O is empty.", "relaxation_energy_eV": {"HSE06": 1.84, "DD-r²SCAN": 1.87, "HISS": 1.89, "r²SCAN": 1.79}, "phonon_energy_meV": {"HSE06": 81, "DD-r²SCAN": 82, "HISS": 82, "r²SCAN": 81}, "Huang_Rhys_factor": {"HSE06": 21.0, "DD-r²SCAN": 21.0, "HISS": 21.0, "r²SCAN": 20.0}}], "electron_capture": {"reaction": "v_O(+1) + e⁻ → v_O(0)", "centre": "attractive", "energy_released_eV": {"HSE06": 5.47, "DD-r²SCAN": 6.27, "HISS": 6.0, "r²SCAN": 5.22}, "barrier_on_the_curves_eV": {"DD-r²SCAN": "over 2.5", "HISS": "over 2.5"}, "Marcus's_barrier_eV": {"HSE06": 1.75, "DD-r²SCAN": "over 2.5", "HISS": 2.15, "r²SCAN": 1.61}, "emitted_light_eV": {"HSE06": 3.63, "DD-r²SCAN": 4.4, "HISS": 4.11, "r²SCAN": 3.43}, "its_width_at_0_K_eV": {"HSE06": 0.92, "DD-r²SCAN": 0.93, "HISS": 0.94, "r²SCAN": 0.91}, "absorbed_light_that_frees_the_carrier_eV": {"HSE06": 7.36, "DD-r²SCAN": 8.19, "HISS": 7.96, "r²SCAN": 7.05}, "doubts_on_the_cross_section": "An attractive centre often captures much faster through its hydrogen-like states.", "direct_multiphonon_cross_section_at_300_K_cm²": {"HSE06": 2.1e-24, "DD-r²SCAN": "under 1e-24", "HISS": "under 1e-24", "r²SCAN": 2.2e-23}, "in_HSE06": {"coupling_eV_per_u½Å": 0.14, "coupling_taken_at": "v_O(0)", "Sommerfeld_factor_at_300_K": 18.0, "coefficient_at_300_K_cm³_per_s": 3.2e-17, "cross_section_cm²": {"150 K": 1.6e-24, "450 K": 9.6e-24}, "its_activation_energy_near_300_K_eV": 0.06}}, "hole_capture": {"reaction": "v_O(0) + h⁺ → v_O(+1)", "centre": "neutral", "energy_released_eV": {"HSE06": 4.09, "DD-r²SCAN": 5.45, "HISS": 4.85, "r²SCAN": 3.34}, "Marcus's_barrier_eV": {"HSE06": 0.66, "DD-r²SCAN": 1.66, "HISS": 1.11, "r²SCAN": 0.32}, "emitted_light_eV": {"HSE06": 2.2, "DD-r²SCAN": 3.52, "HISS": 2.89, "r²SCAN": 1.51}, "its_width_at_0_K_eV": {"HSE06": 0.97, "DD-r²SCAN": 1.0, "HISS": 1.01, "r²SCAN": 0.96}, "absorbed_light_that_frees_the_carrier_eV": {"HSE06": 5.93, "DD-r²SCAN": 7.31, "HISS": 6.74, "r²SCAN": 5.13}, "direct_multiphonon_cross_section_at_300_K_cm²": {"HSE06": 4e-21, "DD-r²SCAN": "under 1e-24", "HISS": 2.6e-23, "r²SCAN": 4.3e-19}, "in_HSE06": {"coupling_eV_per_u½Å": 0.0044, "coupling_taken_at": "v_O(+1)", "Sommerfeld_factor_at_300_K": 1.0, "coefficient_at_300_K_cm³_per_s": 3.8e-14, "cross_section_cm²": {"150 K": 3.9e-21, "450 K": 7.1e-21}, "its_activation_energy_near_300_K_eV": 0.02}}, "agreement_between_methods": {"the_level_lies": {"in the gap's lower half": "HSE06, DD-r²SCAN, HISS and r²SCAN"}, "the_lower_barrier_on_the_curves_is": {"the hole's": "HSE06, DD-r²SCAN, HISS and r²SCAN"}, "the_electron's_capture_is": {"inverted": "HSE06, DD-r²SCAN, HISS and r²SCAN"}, "the_hole's_capture_is": {"inverted": "HSE06, DD-r²SCAN, HISS and r²SCAN"}, "range_of_λ_among_the_hybrids_as_percent_of_its_mean": 3}, "atoms_in_HSE06": {"orbital_that_takes_the_carrier": "By Löwdin's projections at x = 0.5 and one k-point, which can make like atoms differ, it has 20% on Be1 (mostly s), 20% on Be2 (mostly s), 20% on Be3 (mostly s) and 18% on Be4 (mostly s), and 0% on the half of the atoms that is furthest from the defect.", "bonds_and_near_distances_that_change_most_Å_from_+1_to_0": ["Be4–Be3 3.024 → 2.620", "Be4–Be1 3.024 → 2.620", "Be4–Be2 3.024 → 2.620", "Be4–O4 1.578 → 1.644", "Be4–O5 1.578 → 1.644", "O6–Be4 1.578 → 1.644", "Be3–O2 1.591 → 1.655", "Be1–O1 1.591 → 1.656", "Be2–O3 1.591 → 1.655"], "shortest_distances_between_a_vacancy's_neighbours_Å": ["Be–Be 2.98 → 2.63 (2.69 in the perfect crystal)", "Be–Be 2.98 → 2.63 (2.69 in the perfect crystal)", "Be–Be 2.98 → 2.63 (2.69 in the perfect crystal)", "Be–Be 3.02 → 2.62 (2.68 in the perfect crystal)", "Be–Be 3.02 → 2.62 (2.68 in the perfect crystal)", "Be–Be 3.02 → 2.62 (2.68 in the perfect crystal)"], "columns": "atom | place at x = 0, in Å from the defect's middle | move to x = 1, in Å | moments at x = 0 and 1, in μB", "nearest_atoms": ["Be1 | 0.00 -1.72 0.59 | 0.00 0.20 -0.07 | 0.15 0.00", "Be2 | 1.49 0.86 0.59 | -0.17 -0.10 -0.07 | 0.15 0.00", "Be3 | -1.49 0.86 0.59 | 0.17 -0.10 -0.07 | 0.15 0.00", "O1 | 0.00 -1.56 2.18 | 0.00 0.01 0.00 | 0.03 0.00", "O2 | -1.35 0.78 2.18 | 0.01 0.00 0.00 | 0.03 0.00", "O3 | 1.35 0.78 2.18 | -0.01 0.00 0.00 | 0.03 0.00", "O4 | 1.34 0.78 -2.19 | 0.00 0.00 0.01 | 0.02 0.00", "O5 | -1.34 0.78 -2.19 | 0.00 0.00 0.01 | 0.02 0.00", "O6 | 0.00 -1.55 -2.19 | 0.00 0.01 0.01 | 0.02 0.00"]}, "curves_in_HSE06": {"columns": "x | Q in u½Å | the cell's energy in eV above its own minimum, of v_O(+1) | of v_O(0). Brackets mark a point that the curve leaves out, as one charge's electrons are changing their state there or before it, and a dash one that wasn't obtained.", "points": ["-1.48 | -2.17 | 2.578 | 7.474", "-1.06 | -1.55 | 1.380 | 5.494", "-0.67 | -0.99 | 0.584 | 3.832", "-0.31 | -0.46 | 0.130 | 2.468", "0.00 | 0.00 | 0.000 | 1.492", "0.25 | 0.37 | 0.090 | 0.864", "0.50 | 0.73 | 0.367 | 0.395", "0.75 | 1.10 | 0.846 | 0.101", "1.00 | 1.47 | 1.536 | 0.000", "1.30 | 1.90 | 2.635 | 0.151", "1.59 | 2.33 | 4.018 | 0.613", "1.87 | 2.75 | (5.637) | 1.415", "2.17 | 3.18 | – | 2.621"]}, "host_crystal": {"primitive_cell_Å": ["2.6907 0.0000 0.0000", "-1.3454 2.3303 0.0000", "0.0000 0.0000 4.3706"], "supercell_matrix": [[-3, -5, 1], [-5, -3, -1], [4, 1, -2]], "nearest_image_Å": 12.5, "means_over_directions_in_r²SCAN": {"optical_permittivity": 2.96, "static_permittivity": 6.98, "mean_longitudinal_optical_phonon_meV": 137}, "masses_of_one_band_and_valley_in_HSE06": {"electron": {"density_of_states": 0.57, "harmonic_mean": 0.57}, "hole": {"density_of_states": 1.5, "harmonic_mean": 0.88}}}, "run_times": ["HSE06 relaxation and search for lower electronic states in our DFT code, 3 runs (223 atoms): 19 to 22 s each on one H100.", "HSE06 in our DFT code: both charges' relaxations, the points of both curves, and the searches for lower electronic states (223 atoms): 114 s on one H100.", "HSE06 relaxation of the perfect supercell, and band edges in the primitive cell, in our DFT code (224 atoms): 22 s on one H100.", "HSE06 electron–phonon couplings with the band edges in our DFT code (223 atoms): 98 s on one H100.", "DD-r²SCAN in our DFT code: both charges' relaxations, the points of both curves, and the searches for lower electronic states (223 atoms): 195 s on one H100.", "DD-r²SCAN relaxation of the perfect supercell, and band edges in the primitive cell, in our DFT code (224 atoms): 14 s on one H100.", "HISS in our DFT code: both charges' relaxations, the points of both curves, and the searches for lower electronic states (223 atoms): 174 s on one H100.", "HISS relaxation of the perfect supercell, and band edges in the primitive cell, in our DFT code (224 atoms): 36 s on one H100.", "r²SCAN in our DFT code: both charges' relaxations, the points of both curves, and the searches for lower electronic states (223 atoms): 615 s on 32 vCPUs (Intel Xeon 6975P-C).", "r²SCAN relaxation of the perfect supercell, and band edges in the primitive cell, in our DFT code (224 atoms): 10 s on 32 vCPUs (AMD EPYC)."]}